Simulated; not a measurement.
{"material": "amorphous SiO₂/largely crystalline HfO₂ with an oxide layer of Tm", "family": "dipole layers between amorphous silica and largely crystalline hafnia", "design": {"dopant": "Tm", "codopant": null, "share": 50}, "added_cations_1e14_per_cm2": {"Tm": 7.26}, "method": "Learned potentials made this structure. NEP89 quenched the two films, and PET-MAD relaxed them, and then, with every mass set to 25 u, melted the middle of the stack at 5000 K, held it at 3200 K for 4.5 ps, cooled it to 1400 K in 9 ps and then to 100 K, and relaxed it. r²SCAN in our DFT code at 500 eV (PAW, Γ point, dipole correction) then relaxed it for up to 12 steps, towards 0.12 eV/Å. Atoms tagged 0 stayed where the potentials put them, and those tagged 2 moved as one body. The undoped stacks' and crystalline oxides' values were calculated beforehand in our DFT code, with the same PAW files. A threshold shift is the vacuum step of a blank, which is the same stack with a layer of HfO₂, less this stack's. The learned potential is poor for open 4f shells, so it melted Lu in place of Tm, and only the DFT relaxation tells the two apart. There Tm is trivalent, with its 4f electrons held in the core, so their levels are left out of the gap.", "check_against_measurements": "This method missed its check: for six elements, differences between mean shifts were 0.32 V off, where 0.25 was allowed and predicting no change gives 0.44. That supports a large change's direction, and not its size. The other quantities are unchecked. No measured shift was compared for Tm.", "limits": "There is no silicon channel, gate metal or fixed charge, and the layer was put at the interface by hand. The potentials have no explicit long-range electrostatics. PET-MAD's energies favour large dipoles more than r²SCAN's do, so it probably exaggerates differences between layers. The slab's free faces can set its gap. The melt's height is fixed by an assumed volume for each oxide, which the added thickness mostly repeats.", "note": "This is one small glass. Its step scatters from glass to glass by 0.6 to 1.2 V, depending on the layer, so only the mean of many is a prediction. A state's shares are as our DFT code divides it among the atoms, and another division would give other shares.", "caution": "Some of these results are doubtful; see the notes after them.", "zero_of_the_shifts": "The blank only adds HfO₂ to HfO₂, which should shift nothing, yet its vacuum step lies 0.26 ± 0.05 V from that of the stack with no layer, for an unknown cause. So the zero of these shifts is unsure by about that much, and those from the blank were mostly more negative than the measured ones.", "threshold_shift_of_all_cells_V": {"mean": -0.266, "standard_error": 0.083, "cells": 126, "mean_from_the_stack_with_no_layer": -0.01}, "r2SCAN": {"vacuum_step_hafnia_less_silica_eV": -1.374, "slab_gap_eV": 3.847, "highest_filled_state_shares": {"Si": 0.03, "O": 0.95, "Hf": 0.0, "Tm": 0.02}, "lowest_empty_state_shares": {"Si": 0.0, "O": 0.44, "Hf": 0.54, "Tm": 0.03}, "threshold_shift_V": -0.253, "largest_force_left_eV_per_angstrom": 0.07, "dopants": {"Tm": {"effective_coordination_number": 5.01, "oxygen_bond_angstrom": 2.181, "share_of_its_oxygens_on_Si": 0.59, "share_of_its_oxygens_on_Hf": 0.5}}, "Si_O_Si_bridges": 39, "oxygens_on_one_Si": 18, "O_O_bonds": 0}, "structure_from_the_learned_potentials": {"cell_angstrom": [10.5, 10.5, 29.0], "elements": "Si Si O O Si O O Si O Si Si Si O O O O Si Si O O O O Si O O O O O Si O Si O O O O O Si O Si O Si O O O O O O O O O Si O Si Si Si Si O Si O O O O O Si Si O O O O O O Si O O O O O O Hf O O O O O Hf O O Hf O Hf O O Hf O O O Hf Hf O Hf Hf O O Hf O O O O Hf Hf O Hf Hf Hf O O O O Hf O O O O O O O Hf O Hf Hf O O Hf O O O O Hf Hf Hf O Hf O O O Tm O O O O Tm Tm O O Tm Tm O O O O Tm Tm O Tm", "tags": "10011110111001011101001010100101101010011100011111101000111000010011101011221221211222222111112112122221121222212121111222111111212221212121112211111111111111111111", "positions_angstrom": [[8.407, 2.106, 11.14], [10.06, 7.42, 6.227], [2.42, 7.739, 7.365], [3.639, 8.309, 9.832], [6.421, 1.148, 15.166], [0.722, 3.511, 9.405], [6.285, 5.524, 10.068], [6.4, 3.985, 6.773], [6.156, 0.444, 10.818], [2.271, 1.498, 12.07], [8.73, 6.902, 13.693], [7.18, 6.887, 5.921], [9.618, 8.591, 7.279], [3.375, 8.121, 12.812], [2.889, 2.609, 8.289], [0.721, 9.534, 9.837], [0.569, 3.605, 10.979], [7.453, 4.529, 9.567], [6.654, 5.325, 5.831], [0.336, 5.154, 11.527], [2.307, 5.9, 5.57], [6.117, 7.909, 5.19], [5.018, 5.042, 10.985], [0.992, 3.598, 6.764], [4.198, 4.056, 9.957], [8.722, 7.001, 5.361], [10.021, 7.413, 10.194], [6.251, 1.048, 8.337], [8.091, 9.01, 7.644], [4.048, 6.259, 11.319], [3.432, 8.661, 8.216], [2.097, 1.077, 10.492], [3.023, 7.734, 15.42], [0.709, 1.144, 8.211], [7.293, 3.25, 10.601], [4.889, 4.062, 7.343], [9.584, 6.091, 10.922], [2.571, 5.163, 8.044], [4.986, 8.916, 5.815], [0.605, 8.369, 12.332], [1.608, 0.194, 9.213], [7.812, 4.138, 16.285], [0.806, 8.001, 5.323], [0.138, 6.085, 6.988], [6.625, 2.439, 6.192], [7.776, 1.506, 12.476], [8.497, 1.231, 9.788], [9.01, 9.605, 11.392], [1.393, 0.683, 13.121], [8.91, 5.13, 9.838], [4.247, 7.87, 11.305], [2.778, 10.134, 8.208], [10.326, 8.827, 10.997], [1.266, 2.675, 8.098], [3.678, 4.028, 8.41], [6.469, 0.862, 6.712], [1.714, 3.13, 12.046], [3.47, 6.951, 14.005], [8.598, 6.362, 12.171], [7.447, 4.266, 7.972], [7.717, 10.283, 6.656], [4.834, 8.659, 7.421], [3.55, 8.438, 5.128], [7.105, 0.392, 9.534], [1.484, 5.181, 6.818], [7.299, 7.582, 7.406], [3.788, 1.503, 12.484], [7.624, 9.414, 9.116], [8.387, 8.459, 13.841], [5.354, 0.035, 5.788], [5.71, 8.33, 11.631], [2.321, 7.546, 5.75], [5.45, 6.55, 18.656], [8.626, 7.703, 16.751], [3.654, 4.37, 23.82], [6.1, 7.865, 23.868], [2.454, 0.783, 20.221], [6.419, 6.113, 22.056], [7.536, 0.865, 22.336], [2.674, 9.632, 17.996], [3.698, 6.11, 21.86], [2.53, 5.683, 13.808], [4.924, 6.438, 14.496], [8.953, 9.612, 21.859], [7.537, 4.364, 22.342], [8.907, 7.865, 23.817], [3.653, 0.866, 23.811], [2.288, 7.862, 22.338], [6.095, 0.86, 23.861], [3.542, 2.64, 19.739], [5.691, 0.882, 16.605], [2.326, 2.469, 18.165], [1.227, 0.656, 18.331], [4.852, 4.095, 19.265], [8.901, 0.867, 23.812], [2.956, 7.832, 20.168], [1.316, 8.056, 17.262], [10.201, 6.113, 23.445], [2.922, 6.328, 17.83], [2.288, 4.364, 22.342], [4.953, 9.611, 23.44], [6.418, 2.615, 22.054], [1.173, 9.614, 22.058], [4.613, 6.805, 16.585], [5.322, 4.922, 16.591], [6.098, 4.36, 23.872], [5.575, 9.243, 19.012], [8.947, 2.618, 21.86], [4.95, 6.111, 23.448], [2.285, 0.865, 22.34], [3.698, 2.621, 21.861], [7.142, 7.748, 18.327], [7.539, 7.862, 22.341], [6.41, 0.592, 18.436], [1.169, 6.112, 22.051], [7.484, 2.409, 18.187], [6.278, 10.312, 14.244], [0.247, 9.111, 18.678], [8.824, 2.625, 19.779], [8.905, 4.37, 23.818], [3.701, 9.61, 21.855], [1.168, 2.613, 22.05], [7.714, 0.802, 20.203], [0.61, 8.884, 15.72], [10.213, 1.01, 19.654], [2.404, 4.472, 20.075], [3.774, 9.668, 19.716], [9.991, 3.506, 18.42], [10.2, 9.612, 23.447], [3.78, 6.002, 19.695], [0.85, 7.861, 23.868], [0.844, 0.865, 23.869], [4.95, 2.613, 23.446], [5.961, 2.492, 14.403], [0.848, 4.361, 23.868], [4.847, 1.134, 19.525], [3.657, 7.864, 23.81], [9.151, 9.713, 19.757], [10.199, 2.614, 23.445], [6.644, 4.372, 18.197], [7.562, 4.14, 20.156], [9.088, 5.799, 16.365], [6.424, 9.612, 22.048], [8.947, 6.115, 21.859], [7.938, 8.089, 20.143], [7.178, 9.653, 12.344], [0.326, 6.286, 17.388], [0.291, 1.074, 16.747], [6.055, 8.149, 16.555], [7.931, 5.86, 18.145], [1.281, 4.405, 17.824], [0.824, 4.699, 13.814], [10.108, 6.348, 14.382], [9.787, 2.814, 11.522], [1.538, 9.276, 13.876], [9.289, 2.476, 16.488], [5.453, 4.304, 12.357], [8.021, 1.042, 15.563], [7.711, 6.065, 14.636], [7.968, 9.792, 18.037], [7.813, 9.313, 15.697], [6.166, 4.631, 14.632], [0.19, 4.074, 15.783], [5.674, 2.157, 12.206]]}, "structure_after_r2SCAN": {"cell_angstrom": [10.5, 10.5, 29.0], "elements": "Si Si O O Si O O Si O Si Si Si O O O O Si Si O O O O Si O O O O O Si O Si O O O O O Si O Si O Si O O O O O O O O O Si O Si Si Si Si O Si O O O O O Si Si O O O O O O Si O O O O O O Hf O O O O O Hf O O Hf O Hf O O Hf O O O Hf Hf O Hf Hf O O Hf O O O O Hf Hf O Hf Hf Hf O O O O Hf O O O O O O O Hf O Hf Hf O O Hf O O O O Hf Hf Hf O Hf O O O Tm O O O O Tm Tm O O Tm Tm O O O O Tm Tm O Tm", "tags": "10011110111001011101001010100101101010011100011111101000111000010011101011221221211222222111112112122221121222212121111222111111212221212121112211111111111111111111", "positions_angstrom": [[8.423, 2.127, 11.109], [10.06, 7.42, 6.227], [2.42, 7.739, 7.365], [3.64, 8.325, 9.814], [6.446, 1.185, 15.075], [0.719, 3.524, 9.384], [6.297, 5.558, 10.04], [6.4, 3.985, 6.773], [6.158, 0.441, 10.792], [2.276, 1.519, 12.031], [8.81, 6.935, 13.613], [7.18, 6.887, 5.921], [9.618, 8.591, 7.279], [3.383, 8.15, 12.735], [2.889, 2.609, 8.289], [0.775, 9.532, 9.833], [0.581, 3.626, 10.953], [7.464, 4.554, 9.555], [6.654, 5.325, 5.831], [0.374, 5.184, 11.47], [2.307, 5.9, 5.57], [6.117, 7.909, 5.19], [5.031, 5.068, 10.95], [0.992, 3.598, 6.764], [4.225, 4.045, 9.947], [8.722, 7.001, 5.361], [10.044, 7.432, 10.122], [6.251, 1.048, 8.337], [8.091, 9.01, 7.644], [4.028, 6.263, 11.258], [3.432, 8.661, 8.216], [2.12, 1.112, 10.456], [3.062, 7.821, 15.328], [0.709, 1.144, 8.211], [7.305, 3.275, 10.586], [4.889, 4.062, 7.343], [9.621, 6.111, 10.855], [2.571, 5.163, 8.044], [4.986, 8.916, 5.815], [0.618, 8.343, 12.291], [1.621, 0.205, 9.2], [7.856, 4.174, 16.164], [0.806, 8.001, 5.323], [0.138, 6.085, 6.988], [6.625, 2.439, 6.192], [7.782, 1.51, 12.424], [8.498, 1.259, 9.753], [9.048, 9.634, 11.335], [1.348, 0.701, 13.033], [8.933, 5.135, 9.796], [4.261, 7.871, 11.26], [2.778, 10.134, 8.208], [10.35, 8.828, 10.959], [1.266, 2.675, 8.098], [3.678, 4.028, 8.41], [6.469, 0.862, 6.712], [1.737, 3.154, 12.008], [3.524, 7.009, 13.941], [8.635, 6.374, 12.104], [7.447, 4.266, 7.972], [7.717, 10.283, 6.656], [4.834, 8.659, 7.421], [3.55, 8.438, 5.128], [7.118, 0.398, 9.519], [1.484, 5.181, 6.818], [7.299, 7.582, 7.406], [3.784, 1.499, 12.479], [7.626, 9.417, 9.112], [8.444, 8.484, 13.762], [5.354, 0.035, 5.788], [5.735, 8.294, 11.582], [2.321, 7.546, 5.75], [5.505, 6.636, 18.549], [8.683, 7.739, 16.668], [3.76, 4.44, 23.674], [6.205, 7.934, 23.722], [2.528, 0.85, 20.072], [6.525, 6.182, 21.91], [7.642, 0.934, 22.19], [2.757, 9.692, 17.849], [3.804, 6.179, 21.713], [2.62, 5.705, 13.809], [4.998, 6.541, 14.401], [9.059, 9.682, 21.713], [7.643, 4.433, 22.196], [9.013, 7.934, 23.67], [3.759, 0.935, 23.665], [2.394, 7.931, 22.191], [6.2, 0.929, 23.714], [3.615, 2.702, 19.59], [5.734, 0.938, 16.522], [2.408, 2.526, 18.014], [1.312, 0.718, 18.176], [4.91, 4.156, 19.104], [9.007, 0.936, 23.666], [3.021, 7.9, 20.028], [1.38, 8.098, 17.167], [10.307, 6.182, 23.299], [2.985, 6.389, 17.706], [2.394, 4.433, 22.196], [5.058, 9.68, 23.293], [6.524, 2.684, 21.907], [1.279, 9.682, 21.912], [4.686, 6.899, 16.49], [5.384, 5.018, 16.487], [6.204, 4.429, 23.725], [5.66, 9.305, 18.909], [9.052, 2.687, 21.713], [5.056, 6.18, 23.301], [2.39, 0.934, 22.194], [3.803, 2.69, 21.715], [7.214, 7.798, 18.225], [7.645, 7.932, 22.195], [6.488, 0.644, 18.332], [1.275, 6.181, 21.904], [7.589, 2.446, 18.049], [6.3, 10.343, 14.168], [0.34, 9.177, 18.571], [8.907, 2.688, 19.644], [9.011, 4.44, 23.671], [3.807, 9.68, 21.709], [1.274, 2.682, 21.904], [7.8, 0.869, 20.072], [0.611, 8.933, 15.665], [10.289, 1.082, 19.483], [2.478, 4.525, 19.941], [3.847, 9.733, 19.571], [10.063, 3.589, 18.296], [10.306, 9.681, 23.3], [3.845, 6.065, 19.556], [0.955, 7.93, 23.721], [0.95, 0.934, 23.723], [5.056, 2.682, 23.3], [5.971, 2.528, 14.322], [0.954, 4.43, 23.721], [4.924, 1.2, 19.399], [3.763, 7.933, 23.664], [9.241, 9.784, 19.618], [10.305, 2.683, 23.298], [6.714, 4.399, 18.063], [7.628, 4.186, 20.014], [9.142, 5.845, 16.282], [6.53, 9.681, 21.902], [9.053, 6.184, 21.713], [8.041, 8.152, 20.015], [7.2, 9.641, 12.288], [0.386, 6.343, 17.281], [0.376, 1.138, 16.597], [6.131, 8.228, 16.46], [7.975, 5.897, 18.034], [1.364, 4.469, 17.69], [0.893, 4.733, 13.74], [10.191, 6.4, 14.297], [9.796, 2.846, 11.506], [1.558, 9.3, 13.825], [9.339, 2.524, 16.383], [5.47, 4.345, 12.325], [8.052, 1.108, 15.447], [7.791, 6.098, 14.552], [8.054, 9.849, 17.914], [7.909, 9.37, 15.615], [6.212, 4.683, 14.538], [0.24, 4.131, 15.7], [5.674, 2.176, 12.142]]}, "notes_on_the_results": {"known_limit": "Where our DFT code holds a lanthanide's 4f shell in the core, it uses pslibrary's PAW files with an added f projector. That projector was set by agreement with VASP, so a repeat in VASP isn't wholly independent. "}, "run_times": ["melt and quench of 2 cells with the learned potential PET-MAD, 64 runs (164 atoms): 2,026 to 4,630 s each on 4 vCPUs (AMD EPYC, Intel Xeon).", "r²SCAN relaxation in our DFT code, 127 runs (164 atoms): 117 to 1,345 s each on 16 vCPUs (AMD EPYC, Intel Xeon).", "HSE06 single point in our DFT code, 4 runs (164 atoms): 503 to 930 s each on 16 vCPUs (AMD EPYC, Intel Xeon)."]}